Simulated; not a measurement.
{"formula": "VOF2", "space_group": "P2_1/c", "property": "relaxed structure and formation energy", "method": {"name": "r²SCAN+U (U = 1 eV on V)", "program": "dft", "known_error": "On oxides and halides with a U in our tests, it missed measured formation enthalpies by 0.03 eV per atom and volumes by 1% on average. Its competing phases and elements may have used any of our builds. Put on one zero, their energies agreed within 0.13 meV per atom in nine of ten, but about one magnetic run in fifty ended in another state."}, "notes": ["The hull is built from a list of measured and predicted phases of these elements, in the same method. Most of those were relaxed by a learned potential and then loosely by DFT, which in a few left the potential's cell as it was.", "The energies of the metals with a U, and of O₂, F₂ and Cl₂, each have a shift that is fitted to measured formation enthalpies.", "In our tests on fluorides of Cr and Co, the method favoured the metal's higher valence by about 0.2 eV per metal atom, which bears on the energy above the hull.", "A label such as F1 counts that element's sites, in the structure's order.", "The formation energy is relative to V's fitted energy, O₂'s fitted energy and F₂'s fitted energy.", "The relaxed crystal is itself among the listed phases, one from the Materials Project.", "In our tests on five chlorides and bromides, the gap in r²SCAN with a U was up to 1.5 eV too narrow. We have tested no fluoride, whose gap may be several eV too narrow.", "r²SCAN+U can choose the wrong magnetic order, or give one to a crystal that really has none.", "A U can give moments to a compound with one d electron that really has none, as it does the metal SrVO₃, and VO₂, whose ions really pair."], "caution": "Some of these results are doubtful; see the notes after them.", "structure": {"cell": {"a": 5.275, "b": 5.094, "c": 7.361, "beta": 93.58}, "sites": [["V", "4e", 0.2498, 0.2309, 0.2113], ["O", "4e", 0.2502, 0.1645, 0.9978], ["F", "4e", 0.0638, 0.5676, 0.7964], ["F", "4e", 0.4386, 0.558, 0.2036]], "relaxed_in": "r²SCAN+U (U = 1 eV on V)", "before_relaxation": {"source": "a calculated one from the Alexandria database", "space_group": "P2_1/c", "cell": {"a": 5.401, "b": 5.33, "c": 7.437, "beta": 92.06}, "sites": [["V", "4e", 0.2499, 0.2383, 0.2197], ["O", "4e", 0.2498, 0.1981, 0.9966], ["F", "4e", 0.0597, 0.5631, 0.7801], ["F", "4e", 0.4425, 0.5541, 0.2198]]}}, "values": {"formation_energy_eV_per_atom": -2.853, "energy_above_hull_meV_per_atom": 27, "band_gap_eV": 1.98, "gap_is_direct": true, "least_direct_gap_eV": 1.98, "density_g_per_cm3": 3.53, "volume_Å3_per_atom": 12.34, "magnetic_order": "antiferromagnetic", "kind_of_order_is_decided_in_this_method": true, "net_moment_μB_per_formula_unit": 0.0, "dimensions_of_bonding": 3, "is_polar": false, "nearest_neighbours_Å": {"V–O": 1.61, "V–F": 1.93}, "neighbours": {"V": "2 O at 1.61 and 2.17 Å and 4 F (2 at 1.93 and 2 at 1.94 Å) [VO₂F₄ octahedron, uneven bonds, angles 81 to 101°]", "O": "2 V at 1.61 and 2.17 Å (154° apart)", "F1": "2 V at 1.93 and 1.94 Å (149° apart)", "F2": "2 V at 1.93 and 1.94 Å (144° apart)"}, "shortest_distances_of_other_pairs_Å": {"V–V": 3.69}, "lowest_mixture_of_other_formulas": [{"formula": "V4O5F7", "space_group": "P1", "share_of_atoms": 0.5, "formation_energy_eV_per_atom": -2.772, "structure_is_from": "the Materials Project"}, {"formula": "V4O3F9", "space_group": "P1", "share_of_atoms": 0.5, "formation_energy_eV_per_atom": -2.96, "structure_is_from": "the Materials Project"}], "energy_above_that_mixture_meV_per_atom": 13}, "measured": ["Measured on VOF2 (phase not stated): density 3.396 g/cm³ (293 K, pycnometry)."], "notes_on_the_results": {"notes": ["DFT reaches this structure both by itself and after a learned potential has taken the relaxation's first steps. No distortion of lower symmetry was looked for, except any that an order of spins or orbitals brings, so the crystal may be unstable against one.", "Through its 2 O and 4 F, V shares corners with 6 V (V–O/F–V 144 to 154°).", "The strongest bonds, judged by their lengths, form a three-dimensional network, which would be layers without the V–O bonds of 2.17 Å or more.", "The crystal lies 27 meV per atom above another structure of this formula, one from our own calculations in space group Cc. That structure has a formation energy of −2.880 eV per atom and 12.3 Å³ per atom, and is listed with 8 atoms in its primitive cell. On its own mesh of k-points, that structure's gap is 1.3 eV in r²SCAN+U (a full calculation may find another magnetic order, and a gap that differs by about 1 eV).", "Occupations of the d shells' natural orbitals, out of 1 for each spin, with U = 1 eV on V: V, majority 0.99, 0.35, 0.29, 0.28, 0.18 and minority 0.31, 0.22, 0.21, 0.18, 0.08.", "The electrons with a U may settle in several states, and this is the lowest that a search found in this cell.", "The band gap is direct, at the zone-boundary point k = (0.5, 0.5, 0). Here k is in the reciprocal axes of the conventional cell."]}, "run_times": {"relaxation_and_ground_state": ["The learned potential PET-OMat, first guess at the structure, which DFT may not use (16 atoms): 9 s on 4 vCPUs (AMD EPYC).", "r²SCAN+U single point, 11 runs (16 atoms): from 3 s (48 k-points, light settings) to 24 s (48 k-points, spin-polarised) on 4 vCPUs, summing to 1.9 min.", "r²SCAN+U single point, 13 runs (spin-polarised): from 5 s (16 atoms, 48 k-points, light settings) to 73 s (16 atoms, 200 k-points) on 16 vCPUs, summing to 3.8 min.", "r²SCAN+U search for the lowest filling of the orbitals, 3 runs (16 atoms, spin-polarised, light settings): from 8 s (18 k-points) to 14 s (12 k-points) on 4 vCPUs (AMD EPYC), summing to 35 s.", "r²SCAN+U relaxation, 2 runs (16 atoms, spin-polarised): 11 s (36 k-points, 7 steps) and 50 s (48 k-points, 9 steps) on 16 vCPUs (Intel Xeon).", "r²SCAN+U single point with band energies, 2 runs (16 atoms, 200 k-points, spin-polarised): 26 s (bands at 34 k-points) and 1.8 min (bands at 122 k-points) on 16 vCPUs (Intel Xeon).", "Together these used 2.1 vCPU-hours."]}}